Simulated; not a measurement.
{"formula": "SrBiFeO4", "space_group": "P2_1/m", "property": "effective masses", "method": {"name": "r²SCAN+U without spin–orbit coupling or phonons, as the bare bands' conductivity masses, averaged over each edge's carriers at 300 K", "program": "The DFT code and BoltzTraP2 26.3.1"}, "notes": ["A carrier's mass is the harmonic mean over directions.", "The distance to the next band is the least at one k-point, among the states within 0.1 eV of the edge.", "Spin–orbit coupling on its heavy atoms can change the masses markedly.", "The moments are held in their order, which a real crystal may have lost at 300 K. Another order, even of nearly the same energy, can halve or double a heavy mass.", "Values are capped at 50 mₑ. A heavier mass is only rough, and the interpolation's noise can make it far too light.", "These masses can depend strongly on the U, and with the same U two codes differed by a quarter in one of our tests. Real carriers in such a crystal may hop as small polarons, which are left out.", "The remaining notes are on the crystal's structure and ground state.", "In our tests on oxides, the gap in r²SCAN with a U missed measured ones by 0.5 eV on average, and was about as often too wide as too narrow.", "With spin–orbit coupling a gap in r²SCAN+U is usually too narrow, so it needn't be nearer the real one than the gap without.", "r²SCAN+U can choose the wrong magnetic order, or give one to a crystal that really has none."], "caution": "Some of these results are doubtful; see the notes after them.", "values": {"electron_mass_mₑ": 1.6, "electron_masses_by_direction_mₑ": {"along a": 0.97, "along b": 1.3, "normal to the ab plane": 22}, "electron_density_of_states_mass_mₑ": 3.8, "effective_density_of_conduction_states_at_300_K_per_cm3": 1.9e+20, "distance_to_the_next_conduction_band_of_its_spin_eV": 0.17, "hole_mass_mₑ": 11, "hole_masses_by_direction_mₑ": {"along b": 5.7, "along c": 14, "normal to the bc plane": "over 50"}, "hole_density_of_states_mass_mₑ": 12, "effective_density_of_valence_states_at_300_K_per_cm3": 9.9e+20, "distance_to_the_next_valence_band_of_its_spin_eV": 0.0}, "structure": {"cell": {"a": 6.15, "b": 5.893, "c": 7.201, "beta": 114.79}, "sites": [["Sr", "2e", 0.2186, 0.25, 0.4676], ["Bi", "2e", 0.3284, 0.25, 0.0424], ["Fe", "2e", 0.784, 0.25, 0.7933], ["O", "2e", -0.016, 0.25, 0.6635], ["O", "2e", 0.0016, 0.25, 0.0739], ["O", "4f", 0.4361, 0.504, 0.2728]], "relaxed_in": "r²SCAN+U (U = 2.5 eV on Fe)", "starting_structure": "a calculated one from the Alexandria database"}, "ground_state": {"method": "r²SCAN+U", "program": "dft", "energy_above_hull_meV_per_atom": 107, "magnetic_order": "antiferromagnetic"}, "notes_on_the_results": {"notes": ["Holes: 5.65 mₑ along b, 13.7 along c and 75 normal to the bc plane, with a harmonic mean of 11.4. Their density-of-states mass, with all bands and valleys, is 11.6 mₑ. At the edge's own wavevector, the next band of its spin lies 0.12 eV lower. Among the states within 0.1 eV of the edge, that vertical distance falls to zero.", "The magnetic cell is twice as large as the crystal's primitive cell. That folds the bands, so the next band can be the same one, brought from another wavevector."], "on_the_method": {"known_error": "We have no test on magnets or on bands as narrow as its holes', whose masses depend strongly on the functional and the U, and whose real carriers often hop as small polarons."}}, "run_times": {"this_property": ["r²SCAN+U single point with band energies, 7 runs (28 atoms, 80 k-points, spin-polarised): from 20 s (bands at 2 k-points) to 3.5 min (bands at 320 k-points) on 16 vCPUs (AMD EPYC), summing to 11 min.", "BoltzTraP2, band interpolation and Boltzmann transport (28 atoms, 24 bands, 586 irreducible k-points): 26 s on 4 vCPUs (AMD EPYC).", "Together these used 2.9 vCPU-hours."]}}